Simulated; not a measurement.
{"formula": "Fr2KMo3F12", "space_group": "R-3m", "property": "band gap", "method": {"name": "HSE06, without phonons or spin–orbit coupling", "program": "dft", "known_error": "In our one test on a magnet of a 4d or 5d metal HSE06's gap was about 2 eV wider than the measured one, and in 44 magnetic insulators of 3d metals it missed by 0.7 eV on average."}, "notes": ["The least direct gap is taken within one spin.", "Excitations within a partly filled d shell can absorb light far below this gap.", "Spin–orbit coupling, which is left out, may change this gap.", "An atomic sphere holds only a third to three quarters of a 4d or 5d ion's spin.", "Coordinates of k are in the reciprocal axes of the conventional cell.", "The remaining notes are on the crystal's structure and ground state.", "Nearly all the compounds of Fr from which the hull is built are copies of like elements' compounds, so a missing competing phase is likelier than usual.", "The gap in r²SCAN+U may be too narrow, but a U on Mo or W can also open a gap in a crystal that is really a metal.", "r²SCAN+U can choose the wrong magnetic order, or give one to a crystal that really has none."], "caution": "The crystal's structure or ground state is in some doubt; see the notes after the results.", "structure": {"cell": {"a": 7.851, "c": 19.387}, "sites": [["Fr", "6c", 0, 0, 0.3814], ["K", "3a", 0, 0, 0], ["Mo", "9d", 0.5, 0, 0.5], ["F", "18h", 0.1319, 0.8681, 0.1571], ["F", "18h", 0.157, 0.843, 0.7291]], "relaxed_in": "r²SCAN+U (U = 2.7 eV on Mo)", "starting_structure": "a guess, made by putting other elements into another crystal's structure, with its cell estimated from like compounds, by learned potentials and a fit to DFT's volumes"}, "values": {"band_gap_eV": 3.27, "gap_type": "between opposite spins", "valence_top_at": "zone-boundary point k = (0, 0.5, 1)", "conduction_bottom_at": "Γ", "least_direct_gap_eV": 3.29, "least_direct_gap_at": "Γ", "band_gap_with_spin_orbit_eV": null, "sizes_of_the_largest_moments_within_atomic_spheres_μB": {"Mo": 1.69}}, "ground_state": {"method": "r²SCAN+U", "program": "dft", "energy_above_hull_meV_per_atom": 6, "band_gap_eV": 3.47, "band_gap_with_spin_orbit_eV": 3.47, "magnetic_order": "ferrimagnetic", "kind_of_order_is_decided_in_this_method": false}, "notes_on_the_results": {"notes": ["The valence top is in the majority spin, and the conduction bottom in the other.", "HSE06 with spin–orbit coupling isn't set up here for magnets. The change that the coupling makes in r²SCAN+U would leave a gap of 3.27 eV, but what it does to this partly filled shell there needn't hold in HSE06.", "The remaining notes are on the crystal's structure and ground state.", "The magnetic order is undecided, since the lowest states are too close to rank with confidence.", "The gap depends on the order: in r²SCAN+U and on the same k-points, another state, with opposed spins and no net moment, has a gap that is 0.35 eV wider."]}, "run_times": {"this_property": ["HSE06 single point with band energies (18 atoms, 16 k-points, bands at 4 k-points, spin-polarised): 31 s on 32 vCPUs (Intel Xeon).", "PBEsol+U single point (18 atoms, 2×2×2 k-mesh, spin-polarised): 26 s on 4 vCPUs (Intel Xeon).", "HSE06 single point (18 atoms, 16 k-points, spin-polarised): 57 s on 16 vCPUs (Intel Xeon).", "Together these used 33 vCPU-minutes."]}}